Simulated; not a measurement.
{"formula": "ZrSeCl", "space_group": "Pmmn", "property": "electric field gradients and quadrupole couplings", "method": {"name": "r²SCAN+rVV10", "program": "dft", "known_error": "In our tests on 74 crystals, 83 quadrupole couplings of various elements lay typically 10% from the measured ones, and within 25% four times in five, though small ones can be far off."}, "notes": ["The gradients are for atoms at rest. Vzz is the tensor's principal value of largest size. A coupling is the size of eQVzz/h, for the isotope's tabulated quadrupole moment Q (Stone, IAEA, INDC(NDS)-0833, 2021)."], "caution": "Some of these results are doubtful; see the notes after them.", "structure": {"origin_choice": 2, "cell": {"a": 3.687, "b": 5.275, "c": 7.398}, "sites": [["Zr", "2a", 0.25, 0.25, 0.1122], ["Se", "2b", 0.25, 0.75, 0.1564], ["Cl", "2b", 0.25, 0.75, 0.6423]], "relaxed_in": "r²SCAN+rVV10", "starting_structure": "a calculated one from the Alexandria database"}, "values": {"sites": {"Zr": {"Vzz_1e21_V_per_m2": 1.12, "asymmetry": 0.27, "isotope": "91Zr", "quadrupole_coupling_size_MHz": 4.75, "highest_NQR_line_MHz": 1.4}, "Se": {"Vzz_1e21_V_per_m2": -0.62, "asymmetry": 0.86}, "Cl": {"Vzz_1e21_V_per_m2": -9.44, "asymmetry": 0.03, "Vzz_axis": "along b", "isotope": "35Cl", "quadrupole_coupling_size_MHz": 18.6, "highest_NQR_line_MHz": 9.33}}}, "ground_state": {"method": "r²SCAN+rVV10", "program": "dft", "energy_above_hull_meV_per_atom": 11, "magnetic_order": "none"}, "notes_on_the_results": {"notes": ["By Löwdin's projections, Cl's p orbital along the axis of Vzz holds 1.90 electrons, and the two across it 1.75 each on average. These counts move charge from anions to cations, so they compare only between sites with like neighbours, and to about 0.03 electron. In our tests an imbalance of under 0.2 electron followed the gradient poorly.", "At Zr and Se, a coarser mesh of k-points may change the gradient by up to a quarter, or by 0.04 × 10²¹ V/m² where it is small.", "Where the asymmetry is near 1, Vzz's sign and axis say little.", "The remaining notes are on the crystal's structure and ground state.", "The crystal's relaxation began in space group P2_1/m with 6 atoms in the primitive cell, and ended within 0.03 Å of the higher symmetry of space group Pmmn."]}, "run_times": {"this_property": ["r²SCAN+rVV10 single point with electric field gradients, 2 runs (6 atoms): 10 s (1,296 k-points) and 26 s (2,640 k-points) on 16 vCPUs (Intel Xeon).", "r²SCAN+rVV10 single point (6 atoms, 600 k-points): 9 s on 16 vCPUs (Intel Xeon).", "Together these used 12 vCPU-minutes."]}}